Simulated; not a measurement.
{"formula": "As2Te3", "space_group": "R-3m", "property": "surface energy and band edges", "of": {"face": "(0 1 -1 11)", "termination": "Te, with As at 0.54 Å beneath it as cut"}, "method": {"name": "r²SCAN+rVV10 on a slab, with HSE06 for the band edges that are marked so", "program": "dft", "known_error": "In our tests on ten faces, ionisation energies were on average 0.4 eV off in HSE06 and 0.8 in r²SCAN, and up to 1.1 and 1.7 too low (MgO), and seven faces' affinities 0.3 and 0.4 eV off on average, and up to 0.9 and 1.2; the surface energy is untested."}, "notes": ["Layers, chains or molecules can stay where the learned potential left them, with forces under the limit, so the outer atoms' moves are unsure.", "The cut isn't flat, but goes round some atoms.", "The cut breaks 6.1 As–Te (2.83 to 2.98 Å) bonds per nm², for the two new faces together.", "The slab is bare and stoichiometric. A learned potential (PET-OMat) chose its cut and starting positions, from which r²SCAN+rVV10 relaxed it, with its middle held. A reconstruction may have been missed.", "The remaining notes are on the crystal's structure and ground state.", "A real form can lie above another if it is made at high pressure or temperature. DFT can also misrank two forms, as r²SCAN puts rutile above anatase, and hcp Co above bcc.", "The ground state's two gaps alone don't show whether spin–orbit coupling has inverted the bands."], "caution": "Some of these results are doubtful; see the notes after them.", "structure": {"cell": {"a": 4.048, "c": 29.965}, "sites": [["As", "6c", 0, 0, 0.3949], ["Te", "3a", 0, 0, 0], ["Te", "6c", 0, 0, 0.2188]], "relaxed_in": "r²SCAN+rVV10", "starting_structure": "a calculated one from the Materials Project", "slab": {"atoms": 45, "thickness_A": 19.4, "surface_cell": {"a": 4.05, "b": 16.4, "gamma": 82.9}}}, "values": {"surface_energy_J_per_m2": 0.29, "ionisation_energy_eV": 4.8, "electron_affinity_eV": 4.51, "ionisation_energy_hse06_eV": 4.9, "electron_affinity_hse06_eV": 4.38, "gap_at_face_eV": 0.3, "tensile_surface_stress_averaged_over_directions_N_per_m": 0.2, "outer_atoms_move_out_from_slab_middle_A": {"Te": -0.01}}, "ground_state": {"method": "r²SCAN+rVV10", "program": "dft", "energy_above_hull_meV_per_atom": 17, "magnetic_order": "none"}, "notes_on_the_results": {"notes": ["The values leave out spin–orbit coupling, which takes the crystal's gap from 0.30 to 0.21 eV, and can move both band edges. If it inverts the bands, the real face may have states that cross the gap.", "The remaining notes are on the crystal's structure and ground state.", "The crystal lies 17 meV per atom above another structure of this formula, a measured one (COD 9017478) in space group C2/m, whose strongest bonds, judged by their lengths, form chains.", "In r²SCAN+rVV10, a gap as narrow as this crystal's is often half the real one, or less."]}, "run_times": {"this_property": ["The learned potential PET-OMat, first guess at the structure, which DFT may not use (5 atoms): 8 s on 4 vCPUs (AMD EPYC).", "The learned potential PET-OMat, screening and relaxations of candidate slabs, 2 runs (at most 128 atoms): 76 s (1 face) and 2.2 min (14 faces) on 16 vCPUs (AMD EPYC).", "r²SCAN+rVV10 relaxation in a fixed cell (10 atoms, 36 k-points, cell with vacuum, 5 steps): 18 s on 4 vCPUs (AMD EPYC).", "r²SCAN+rVV10 relaxation in a fixed cell, 3 runs (cell with vacuum): from 7 s (15 atoms, 36 k-points, 2 steps) to 84 s (45 atoms, 12 k-points, 8 steps) on 16 vCPUs (AMD EPYC), summing to 2.4 min.", "r²SCAN+rVV10 single point, 5 runs: from 8 s (10 atoms, 16 k-points, cell with vacuum) to 17 s (5 atoms, 224 k-points) on 4 vCPUs (AMD EPYC), summing to 62 s.", "r²SCAN+rVV10 single point, 3 runs (cell with vacuum): from 9 s (30 atoms, 4 k-points) to 35 s (45 atoms, 14 k-points) on 16 vCPUs (AMD EPYC), summing to 61 s.", "r²SCAN+rVV10 single point with band energies, 2 runs (cell with vacuum): 10 s (15 atoms, 49 k-points, bands at 16 k-points) and 1.9 min (45 atoms, 14 k-points, bands at 26 k-points) on 16 vCPUs (AMD EPYC).", "r²SCAN+rVV10 single point with band energies, 2 runs (5 atoms, bands at 1 k-point): 7 s (121 k-points) and 8 s (144 k-points) on 4 vCPUs (AMD EPYC).", "HSE06 single point with band energies, 3 runs (5 atoms, 121 k-points): from 13 s (bands at 11 k-points) to 29 s (bands at 7 k-points) on 16 vCPUs (AMD EPYC), summing to 57 s.", "HSE06 single point, 2 runs (cell with vacuum): 26 s (10 atoms, 16 k-points) and 16 min (30 atoms, 4 k-points) on 16 vCPUs (AMD EPYC).", "Together these used 7.0 vCPU-hours.", "These runs were for 2 cuts of its faces together."]}}